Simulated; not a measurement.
{"formula": "MgAg5In2", "space_group": "I4/mmm", "property": "relaxed structure and formation energy", "method": {"name": "r²SCAN", "program": "dft", "known_error": "On alloys and other crystals with few anions or none in our tests, it missed measured formation enthalpies by 0.05 eV per atom and volumes by 1.5% on average. Its competing phases and elements may have used any of our builds. Put on one zero, their energies agreed within 0.13 meV per atom in nine of ten, but about one magnetic run in fifty ended in another state."}, "notes": ["A learned potential took the relaxation's first steps, and DFT finished it. No distortion of lower symmetry was looked for, except any that an order of spins or orbitals brings, so the crystal may be unstable against one.", "The hull is built from a list of measured and predicted phases of these elements, in the same method. Most of those were relaxed by a learned potential and then loosely by DFT, which in a few left the potential's cell as it was.", "In our tests the cohesive energies of 22 transition metals missed by 0.4 eV per atom on average, and a compound carries its elements' errors in proportion.", "The states at the Fermi level are averaged over about 0.1 eV.", "A label such as Ag1 counts that element's sites, in the structure's order.", "The formation energy is relative to hcp Mg, fcc Ag and tetragonal In."], "values": {"formation_energy_eV_per_atom": -0.079, "energy_above_hull_meV_per_atom": 27, "cohesive_energy_eV_per_atom": 2.69, "band_gap_eV": 0.0, "states_at_fermi_level_per_eV_per_atom": 0.26, "unenhanced_sommerfeld_coefficient_mJ_per_K2_per_mol_of_atoms": 0.6, "density_g_per_cm3": 8.83, "volume_Å3_per_atom": 18.65, "magnetic_order": "none", "dimensions_of_bonding": 3, "is_polar": false, "nearest_neighbours_Å": {"Ag–Ag": 2.92, "Ag–In": 2.92, "Mg–Ag": 2.92}, "neighbours": {"Mg": "8 Ag at 2.92 Å and 4 In at 3.14 Å [cuboctahedron]", "Ag1": "8 Ag at 2.92 Å and 4 In at 3.14 Å [cuboctahedron]", "Ag2": "2 Mg at 2.92 Å, 6 Ag (2 at 2.92 and 4 at 3.14 Å) and 4 In at 2.92 Å [cuboctahedron]", "In": "10 Ag (8 at 2.92 and 2 at 3.14 Å) and 2 Mg at 3.14 Å [cuboctahedron]"}, "shortest_distances_of_other_pairs_Å": {"In–In": 3.78}, "lowest_mixture_of_other_formulas": [{"formula": "Ag3In", "space_group": "Pmmn", "share_of_atoms": 0.5, "formation_energy_eV_per_atom": -0.054, "structure_is_by_analogy": true}, {"formula": "MgAg2In", "space_group": "Fm-3m", "share_of_atoms": 0.5, "formation_energy_eV_per_atom": -0.159, "structure_is_from": "the Materials Project"}], "energy_above_that_mixture_meV_per_atom": 27}, "structure": {"cell": {"a": 6.281, "c": 7.562}, "sites": [["Mg", "2a", 0, 0, 0], ["Ag", "2b", 0, 0, 0.5], ["Ag", "8f", 0.25, 0.25, 0.25], ["In", "4c", 0, 0.5, 0]], "relaxed_in": "r²SCAN", "before_relaxation": {"source": "a calculated one from the Alexandria database", "space_group": "I4/mmm", "cell": {"a": 6.385, "c": 7.541}, "sites": [["Mg", "2a", 0, 0, 0], ["Ag", "2b", 0, 0, 0.5], ["Ag", "8f", 0.25, 0.25, 0.25], ["In", "4c", 0, 0.5, 0]]}}, "notes_on_the_results": {"notes": ["No other structure of this formula was found to lie lower.", "No lower state came from starting with parallel spins."]}, "run_times": {"relaxation_and_ground_state": ["The learned potential PET-MAD, first guess at the structure, which DFT may not use (8 atoms): 15 s on 4 vCPUs (AMD EPYC).", "r²SCAN single point, 5 runs (8 atoms): from 7 s (6×6×6 k-mesh, spin-polarised, light settings) to 11 s (576 k-points) on 4 vCPUs, summing to 46 s.", "r²SCAN relaxation (8 atoms, 7×7×7 k-mesh, 6 steps): 10 s on 4 vCPUs (AMD EPYC 9R45).", "r²SCAN relaxation (8 atoms, 576 k-points, 6 steps): 11 s on 16 vCPUs (Intel Xeon).", "r²SCAN single point with band energies (8 atoms, 7×7×7 k-mesh, bands at 145 k-points): 17 s on 4 vCPUs (AMD EPYC).", "Together these used 8.8 vCPU-minutes."]}}